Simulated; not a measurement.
{"formula": "YTiNbO6", "space_group": "P-31c", "property": "electric field gradients and quadrupole couplings", "method": {"name": "r²SCAN", "program": "dft", "known_error": "In our tests on 74 crystals, 83 quadrupole couplings of various elements lay typically 10% from the measured ones, and within 25% four times in five, though small ones can be far off."}, "notes": ["The gradients are for atoms at rest. Vzz is the tensor's principal value of largest size. A coupling is the size of eQVzz/h, for the isotope's tabulated quadrupole moment Q (Stone, IAEA, INDC(NDS)-0833, 2021).", "The remaining notes are on the crystal's structure and ground state.", "In a wide-gap oxide of Ti, V, Nb, Ta, Mo or W, the gap in r²SCAN is typically 0 to 15% below the measured edge of absorption, by our tests."], "caution": "The crystal's structure or ground state is in some doubt; see the notes after the results.", "structure": {"cell": {"a": 5.166, "c": 9.671}, "sites": [["Y", "2b", 0, 0, 0], ["Ti", "2c", "1/3", "2/3", 0.25], ["Nb", "2d", "2/3", "1/3", 0.25], ["O", "12i", 0.0036, 0.3622, 0.1395]], "relaxed_in": "r²SCAN", "starting_structure": "a calculated one from the Alexandria database"}, "values": {"sites": {"Y": {"Vzz_1e21_V_per_m2": -1.25, "asymmetry": 0.0}, "Ti": {"Vzz_1e21_V_per_m2": 0.71, "asymmetry": 0.0, "isotope": "49Ti", "quadrupole_coupling_size_MHz": 4.23, "highest_NQR_line_MHz": 0.907}, "Nb": {"Vzz_1e21_V_per_m2": 4.03, "asymmetry": 0.0, "Vzz_axis": "along c", "isotope": "93Nb", "quadrupole_coupling_size_MHz": 31.2, "highest_NQR_line_MHz": 5.2}, "O": {"Vzz_1e21_V_per_m2": 1.39, "asymmetry": 0.65, "isotope": "17O", "quadrupole_coupling_size_MHz": 0.863, "highest_NQR_line_MHz": 0.242}}}, "ground_state": {"method": "r²SCAN", "program": "dft", "energy_above_hull_meV_per_atom": 48, "magnetic_order": "none"}, "notes_on_the_results": {"notes": ["By Löwdin's projections, Nb's d orbitals hold 3.03 electrons, and dxy + dx²−y² − (dxz + dyz)/2 − dz² is +0.04, with z along the axis of Vzz. These counts move charge from anions to cations, so they compare only between sites with like neighbours, and to about 0.03 electron. A positive imbalance makes Vzz more positive, but uneven p orbitals, which aren't counted, often outweigh it.", "The remaining notes are on the crystal's structure and ground state.", "Another structure of this formula, one from the Materials Project in space group P2_1/c, lies 41 meV per atom below the crystal."]}, "run_times": {"this_property": ["r²SCAN single point with electric field gradients (18 atoms, 196 k-points): 11 s on 4 vCPUs (AMD EPYC).", "r²SCAN single point (18 atoms, 196 k-points): 16 s on 4 vCPUs (AMD EPYC).", "Together these used 1.8 vCPU-minutes."]}}